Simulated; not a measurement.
{"formula": "Rb4MgCl6", "space_group": "R-3c", "property": "orbital make-up of the electronic states", "method": {"name": "r²SCAN+rVV10, with Löwdin's projections of the states", "program": "our DFT code", "known_error": "In our tests on 61 crystals, our DFT code and VASP agreed within 0.05 eV on a centre and 1 point on a share nine times in ten, but another choice of orbitals often changes a share by 10 to 60% of itself, and typically moves a centre by 0.1 eV, or by 0.3 for an early metal's d and 0.7 for a metal's p."}, "notes": ["Our DFT code projects the states on free atoms' orbitals, made orthogonal by Löwdin's method, and our own script averages over energy, so counts and shares are approximate.", "A shell's centre is the mean energy of the middle 80% of its filled states, over all its element's atoms, and its marks are the means around their 10% and 90% points. Its count includes its share of the bonds, so a formally empty shell has one too.", "Energies are from the valence-band top, and states are counted down to −17 eV. A shell may have gaps between its marks, so its centre is a mean and needn't be a level. Weight in a distant band can pull a mark far out, and the centre too.", "The shares of the highest filled and the lowest empty state are means over any states that are degenerate with them. Those within 0.3 eV can differ, since a flatter band nearby can outweigh that state.", "These states are calculated without spin–orbit coupling, which would split Rb 4p.", "The remaining notes are on the crystal's structure and ground state.", "The gap of a halide in r²SCAN+rVV10 is typically 25 to 35% too narrow, by our tests."], "caution": "Some of these results are doubtful; see the notes after them.", "structure": {"cell": {"a": 12.202, "c": 15.452}, "sites": [["Rb", "6a", 0, 0, 0.25], ["Rb", "18e", 0.3688, 0, 0.25], ["Mg", "6b", 0, 0, 0], ["Cl", "36f", 0.0245, 0.1813, 0.405]], "relaxed_in": "r²SCAN+rVV10", "starting_structure": "a calculated one from the Alexandria database"}, "values": {"filled_shells": {"Rb 4p": {"electrons_per_atom": 6.0, "centre_eV": -8.34, "lower_mark_eV": -8.5, "upper_mark_eV": -8.2}, "Cl 3p": {"electrons_per_atom": 5.8, "centre_eV": -0.78, "lower_mark_eV": -1.8, "upper_mark_eV": -0.1}}, "shares_within_0.3_eV_of_the_valence_band_top_percent": {"Cl 3p": 98, "the rest": 2}, "shares_within_0.3_eV_of_the_conduction_band_bottom_percent": {"Cl 3p": 2, "the rest": 98}, "shares_of_the_highest_filled_state_percent": {"Cl 3p": 99, "the rest": 1}, "shares_of_the_lowest_empty_state_percent": {"the rest": 100}}, "ground_state": {"method": "r²SCAN+rVV10", "program": "our DFT code", "energy_above_hull_meV_per_atom": 0, "magnetic_order": "none"}, "notes_on_the_results": {"notes": ["The highest energy at which Rb 4p holds most of the states is −8.16 eV, and the next band begins 5.45 eV above that.", "The rest of the states lies in shells that aren't named, such as most elements' outer s, or in no orbital, as between the atoms. At the conduction-band bottom it is so large that the named shells are a poor description. Most metals' empty p shells aren't projected on, so their neighbours' counts and shares take in part of that weight."]}, "run_times": {"this_property": ["Our DFT code, r²SCAN+rVV10 single point with density of states (22 atoms, 3×3×3 k-mesh, 7×7×7 k-mesh for the density of states): 54 s on 16 vCPUs (Intel Xeon)."]}}